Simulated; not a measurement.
{"formula": "NaP", "space_group": "P2_12_12_1", "property": "point defect", "of": {"defect": "Na vacancy", "site": ["Na", "4a", 0.1557, 0.3349, 0.7843]}, "method": {"name": "r²SCAN supercell at one k-point, searched from several starting structures in PBEsol, corrected for its size, and set against HSE06's band edges", "program": "VASP 6.6.1, with our DFT code for the band edges and the permittivity, and pydefect 0.10.1 for the correction"}, "notes": ["Charges from +3 to −1 were calculated, in a supercell of 64 atoms whose images lie 11.7 Å apart. There, at one mean-value k-point, away from Γ, VASP relaxed nine defect structures with PBEsol, and then, with r²SCAN, the best at each charge that the defect held. A relaxation stops, often at its first step in the second functional, once it is predicted to gain under 4 meV more in the first or 8 meV in the second, and that gain is counted. One that runs out of steps may have up to 50 meV left. The size correction (after Kumagai and Oba) uses a static permittivity of 10.4 to 14.3 by axis. Of two sites it is on the one that is lowest at a charge of +1, by 0.10 eV in PBEsol. Its other charges were started only there, and on another site its levels may differ.", "The remaining notes are on the crystal's structure and ground state.", "The gap in r²SCAN is typically 20 to 30% too narrow, by our tests."], "caution": "Some of these results are doubtful; see the notes after them.", "structure": {"cell": {"a": 5.605, "b": 6.02, "c": 10.084}, "sites": [["Na", "4a", 0.1149, 0.1125, 0.4185], ["Na", "4a", 0.1557, 0.3349, 0.7843], ["P", "4a", 0.1121, 0.5566, 0.5338], ["P", "4a", 0.1543, 0.1798, 0.1166]], "relaxed_in": "r²SCAN", "starting_structure": "a measured one from the Crystallography Open Database"}, "values": {"host_band_gap_eV": 1.55, "stable_charges": [0, -1], "transition_levels": [{"charges": "0/-1", "above_valence_band_eV": 0.06, "below_conduction_band_eV": 1.49, "kind": "shallow acceptor"}], "formation_energy_with_fermi_level_at_valence_band_top_eV": {"0": 1.07, "-1": 1.13}, "formation_energy_with_fermi_level_in_mid_gap_eV": 0.35, "growth_for_these_energies": {"favours_the_defect": "most", "chemical_potentials_from_elements_at_0_K_eV": {"Na": -0.77}, "in_equilibrium_with": ["solid Na₃P₇ (structure by analogy)"]}, "opposite_growth": {"chemical_potentials_from_elements_at_0_K_eV": {"Na": -0.53}, "in_equilibrium_with": ["solid Na₅P₄ (structure by analogy)"], "adds_to_formation_energy_eV": 0.24}}, "ground_state": {"method": "r²SCAN", "program": "our DFT code", "energy_above_hull_meV_per_atom": 0, "magnetic_order": "none"}, "notes_on_the_results": {"notes": ["Aligned by the mean electrostatic potential, HSE06's valence-band top lies 0.28 eV below r²SCAN's, and its conduction-band bottom 0.07 eV above r²SCAN's, whose gap is 1.20 eV with the supercell's settings. Unless it is said below, a deep level stays put while those edges move, so its depth changes by that edge's shift.", "The level (0/−1) is shallow: no deeper state of its hole was found by a search that began in PBEsol, and a hydrogen-like model with a calculated band mass of 0.72 free-electron masses binds it by roughly 0.061 eV.", "At a charge of −1, its 6 nearest P (at first 2.87 to 3.48 Å away) move by under 0.05 Å on average, and its 2 nearest Na (at first 3.28 to 3.30 Å away) move about 0.25 Å inwards.", "With the Fermi level less than 0.42 eV below the conduction-band bottom its energy is below zero, so it would form until it had pushed the Fermi level back.", "Another form of this crystal is 4 meV per atom lower, so this one may be unstable to a distortion that this supercell can't hold."], "on_the_method": {"known_error": "This sort of defect wasn't checked systematically, but donors' levels deeper than 0.1 eV were 0.4 eV from measured ones on average, and anion vacancies' 0.6 eV; formation energies were 0.5 eV off for Schottky and Frenkel pairs, nearly all in halides, and a like calculation of neutral oxygen vacancies was 0.8 eV off."}}, "run_times": {"this_property": ["Our DFT code, r²SCAN single point (16 atoms, 36 k-points): 12 s on 4 vCPUs (AMD EPYC).", "Our DFT code, HSE06 single point (16 atoms, 75 k-points): 2.2 min on 16 vCPUs (AMD EPYC).", "Our DFT code, r²SCAN single point with band energies (16 atoms, 75 k-points, bands at 4 k-points): 16 s on 4 vCPUs (AMD EPYC).", "Our DFT code, r²SCAN DFPT Γ-point phonons, permittivity and Born charges with their ground state (16 atoms, 64 k-points, further k-points of its own for the field's response): 80 s on 16 vCPUs (AMD EPYC).", "pydefect, finite-size charge corrections, 8 runs: 2 to 3 s each on 4 vCPUs, summing to 17 s.", "Its runs, timed or not, include those on the perfect crystal, and any on an element, but not those behind its hull of competing phases."]}}